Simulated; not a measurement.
{"formula": "Cu2ZnSiTeS3", "space_group": "Cm", "property": "point defect", "of": {"defect": "Si vacancy"}, "method": {"name": "HSE06 supercell at one k-point, with the atoms held where r²SCAN left them after a search in PBEsol, and corrected for its size", "program": "VASP 6.6.1, with our DFT code for the band gap and the permittivities, and pydefect 0.10.1 for the correction"}, "notes": ["Charges from +2 to −4 were calculated, in a supercell of 48 atoms whose images lie 10.1 Å apart. There, at one mean-value k-point, away from Γ, VASP relaxed 42 defect structures with PBEsol, and then, with r²SCAN, the best at each charge that the defect held. A relaxation stops, often at its first step in the second functional, once it is predicted to gain under 4 meV more in the first or 8 meV in the second, and that gain is counted. One that runs out of steps may have up to 50 meV left. The size correction (after Kumagai and Oba) uses a static permittivity of 9.5 to 10.7 by axis.", "VASP then ran HSE06 on seven of the defect's structures and on the perfect cell, with the atoms held. Those are the states that were stable in r²SCAN or might become so, and the hybrid hasn't tested any other charge. The valence-band top is the perfect cell's highest level, moved by r²SCAN's step from its k-point to the true top, and the gap of 1.8 eV is HSE06's by our DFT code. These values leave out spin–orbit coupling, which hardly changes the ground state's gap.", "The remaining notes are on the crystal's structure and ground state.", "r²SCAN puts Cu's and Ag's filled d levels too high, so such a compound's gap is typically 0.6 to 1.1 eV too narrow, and can close."], "caution": "Some of these results are doubtful; see the notes after them.", "structure": {"cell": {"a": 7.723, "b": 7.565, "c": 6.612, "beta": 124.77}, "sites": [["Cu", "4b", 0, 0.2187, 0], ["Zn", "2a", 0.4912, 0, 0.46], ["Si", "2a", 0.9632, 0, 0.4617], ["Te", "2a", 0.3554, 0, 0.7403], ["S", "2a", 0.8618, 0, 0.7052], ["S", "4b", 0.3581, 0.2681, 0.2246]], "relaxed_in": "r²SCAN", "starting_structure": "a calculated one from the Open Quantum Materials Database"}, "values": {"host_band_gap_eV": 1.85, "stable_charges": [2, 1, 0, -1, -2, -3, -4], "transition_levels": [{"charges": "+2/+1", "above_valence_band_eV": 0.18, "below_conduction_band_eV": 1.67}, {"charges": "+1/0", "above_valence_band_eV": 0.52, "below_conduction_band_eV": 1.32}, {"charges": "0/-1", "above_valence_band_eV": 0.74, "below_conduction_band_eV": 1.1}, {"charges": "-1/-2", "above_valence_band_eV": 1.16, "below_conduction_band_eV": 0.69}, {"charges": "-2/-3", "above_valence_band_eV": 1.22, "below_conduction_band_eV": 0.63}, {"charges": "-3/-4", "above_valence_band_eV": 1.72, "below_conduction_band_eV": 0.13}]}, "ground_state": {"method": "r²SCAN", "program": "our DFT code", "energy_above_hull_meV_per_atom": 50, "magnetic_order": "none"}, "notes_on_the_results": {"notes": ["As the Fermi level rises through the gap, the defect's charge goes from +2 to +1, then 0, then −1, then −2, then −3, then −4. (+2/+1) lies 0.18 eV above the valence-band top and 1.67 eV below the conduction-band bottom. (+1/0) lies 0.52 eV above the valence-band top and 1.32 eV below the conduction-band bottom. (0/−1) lies 0.74 eV above the valence-band top and 1.10 eV below the conduction-band bottom. (−1/−2) lies 1.16 eV above the valence-band top and 0.69 eV below the conduction-band bottom. (−2/−3) lies 1.22 eV above the valence-band top and 0.63 eV below the conduction-band bottom. (−3/−4) lies 1.72 eV above the valence-band top and 0.13 eV below the conduction-band bottom.", "Counting from the valence-band top, the study from r²SCAN's energies, in the same gap, has (+2/+1) at 0.27 eV; (+1/−2) at 0.56 eV; (−2/−3) at 1.57 eV. Not all of that study's levels are settled.", "At a charge of −4, its 3 nearest S (at first 2.17 Å away) move about 0.1 Å outwards, and its nearest Te (at first 2.49 Å away) moves about 0.3 Å inwards. At a charge of −3, with one unpaired electron and 37% of the atoms' spin on one Te, two S and one Cu, its 3 nearest S (at first 2.17 Å away) move about 0.1 Å outwards, and its nearest Te (at first 2.49 Å away) moves about 0.3 Å inwards. At a charge of −2, its 3 nearest S (at first 2.17 Å away) move by up to 0.1 Å outwards and 0.1 Å inwards, and its nearest Te (at first 2.49 Å away) moves about 0.25 Å inwards. At a charge of −1, with three unpaired electrons and 50% of the atoms' spin on one Te, three S and two Cu, its 3 nearest S (at first 2.17 Å away) move by up to 0.2 Å outwards and 0.1 Å inwards, and its nearest Te (at first 2.49 Å away) moves about 0.3 Å inwards. At a charge of 0, one Te atom nearby moves 2.9 Å, into the empty site, and then has 3 S at 2.59 to 2.66 Å and 1 Zn at 2.85 Å.", "At a charge of +2, HSE06 leaves a force of 0.9 eV/Å, net of any in the perfect cell, on an atom, so that state might gain up to some tenths of an eV by relaxing. At a charge of −1 a carrier has a wide orbital, which in so small a cell gains up to 0.14 eV too much by exchange with itself, so it may be bound that much less.", "At a charge of −2 or above, the vacancy's holes can bond the anions around it in many ways. So further starting structures brought those anions together, or moved one towards the empty site. The most promising new structures, if any, were also relaxed in r²SCAN, and count where it finds them clearly lower. A still lower one isn't ruled out. That near the valence-band top, and at so high a charge, (+2/+1) may not lie in the gap at all, given the error of the correction for the cell's size. That near the conduction-band bottom, and at so high a charge, (−3/−4) may not lie in the gap at all, given the error of the correction for the cell's size.", "Each charge's spin was chosen at a k-point that splits degenerate levels, and in PBEsol unless another came close there, so a higher one may be the true one. At a charge of 0 it has in effect become Te on Si's site beside a vacancy of Te. No barrier to that change was calculated, so a plain vacancy may persist, with other levels. Only the nearest neighbours are listed, so longer bonds may be left out.", "The charges 0 and −2 are stable by 0.11 eV at most, which is within this method's error, so they may not all be stable."], "on_the_method": {"known_error": "This sort of defect wasn't checked systematically, but donors' levels deeper than 0.1 eV were 0.3 eV from measured ones on average, and anion vacancies' 0.5 eV."}}, "run_times": {"this_property": ["Our DFT code, r²SCAN single point (8 atoms, 60 k-points): 8 s on 4 vCPUs (AMD EPYC).", "Our DFT code, HSE06 single point with band energies (8 atoms, 100 k-points, bands at 3 k-points): 75 s on 16 vCPUs (AMD EPYC).", "Our DFT code, r²SCAN single point with band energies (8 atoms, 128 k-points, bands at 4 k-points): 14 s on 4 vCPUs (AMD EPYC).", "Our DFT code, r²SCAN DFPT Γ-point phonons, permittivity and Born charges with their ground state (8 atoms, 128 k-points, further k-points of its own for the field's response): 55 s on 16 vCPUs (AMD EPYC).", "pydefect, finite-size charge corrections, 43 runs: 2 to 3 s each on 4 vCPUs, summing to 99 s.", "Its runs, timed or not, include those on the perfect crystal, and the semilocal search for the defect's structures."]}}